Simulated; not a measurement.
{"material": "rutile TiO₂ with 1 Ba for Ti and 2 Ta for Ti in 16 formula units, in the lowest arrangement found, stress-free", "wanted": "its energy against competing phases", "series": ["rutile TiO₂ with 1 Ba for Ti in 16 formula units, made neutral, in the lowest arrangement found, stress-free: what makes it neutral changes", "rutile TiO₂ with 1 M for Ti and 2 Ta for Ti in 16 formula units, in the lowest arrangement found, stress-free: M changes", "rutile TiO₂ with 1 Ba for Ti and 2 M for Ti in 16 formula units, in the lowest arrangement found, stress-free: M changes", "rutile TiO₂ with n times 1 Ba for Ti and 2 Ta for Ti, in the lowest arrangement found, stress-free: the share changes"], "method": "Plane-wave PAW DFT in VASP 6.6.1 (a patched build, r10), at 0 K and without spin, in a neutral periodic cell, Ti₁₃BaTa₂O₃₂. It has a cutoff of 600 eV, mostly the GW potentials, a correction for Pulay stress, and 8 k-points, moved a quarter of a step off Γ. The learned potential PET-MAD relaxed all 27 distinct arrangements of the added and missing atoms. It then searched for distortions from 201 shaken starts, and PBEsol relaxed its lowest 6 minima and went on from the lowest. The arrangements had two searches, of which the second and longer favoured symmetric ones, and replaced the first only if PBEsol put it 3 meV per formula unit lower. As the cell repeats, its added Ta and Ba atoms form endless rows of sites under 4.7 Å apart. Each functional relaxed the atoms and the lattice itself, and went on downhill wherever a vibration at Γ was unstable, alone or with a strain, whose stiffness was taken from the learned potential. So only distortions with this cell's period were tried. Each other phase has its own search and relaxations, in a cell and on a k-mesh of its own. The α-PbO₂-type cell had no test of its vibrations in DFT. HSE06's energies are for the r²SCAN+rVV10 structures, as PBEsol's on a fine k-mesh plus the hybrid's change from it on a coarse one.", "definitions": "A formula unit is that of the undoped host, TiO₂, with its share of any added or missing atoms. Energies have no zero-point or thermal part, and no surfaces. A cell's framework is the bonds of the cations on Ti's sites, up to 1.3 times each one's mean length. The cell counts as its phase while it keeps most of the ideal framework's bonds, gains few others, and keeps roughly its shape, so it may be tilted, distorted, or rebuilt around a dopant. Coordinations are Hoppe's effective ones.", "known_errors": ["Against measurements, where the first method is judged by marks that were set beforehand.", "The enthalpy from undoped rutile to anatase, brookite and α-PbO₂-type TiO₂, in r²SCAN+rVV10, PBEsol, the LDA and HSE06: 3 changes are off by 169%, 287%, 240% and 305% of their mean size (mark 50%); the sign is right in 0, 0, 0 and 0 of 3 (mark 100%). That misses.", "Every method here puts undoped anatase, brookite and α-PbO₂-type TiO₂ below rutile, though all three are measured to lie above it.", "In four cases, finer k-meshes moved these energies by up to 1.5 meV per formula unit (6% of that difference), and HSE06's by up to 4 meV (1% of that one).", "A doped cell is one arrangement, and not an average over them. So the arrangement, and the cell's shape, can decide the sign of a change, and of a trend with the share.", "The learned potential slightly favours polar forms. Of the first 135 cells that were searched again from another seed, two ended lower, by 1 and 4 meV per formula unit. "], "doubts": ["Some of these results are doubtful; see the notes after them."], "the anatase phase's energy over the rutile one's, in meV per formula unit": {"r²SCAN+rVV10": -53.1, "PBEsol": -103.3, "LDA": -73.5, "HSE06": -148.6, "methods_agree_on_the_sign": "yes"}, "the α-PbO₂-type phase's energy over the rutile one's, in meV per formula unit": {"r²SCAN+rVV10": -93.6, "PBEsol": -79.6, "LDA": -106.6, "HSE06": -63.9, "methods_agree_on_the_sign": "yes"}, "changes": {"from": "rutile TiO₂, stress-free", "the anatase phase's energy over the rutile one's, in meV per formula unit": {"r²SCAN+rVV10": -48.8, "PBEsol": -40.5, "LDA": -38.9, "HSE06": -57.3, "methods_agree_on_the_sign": "yes"}, "the α-PbO₂-type phase's energy over the rutile one's, in meV per formula unit": {"r²SCAN+rVV10": -67.0, "PBEsol": -57.2, "LDA": -78.1, "HSE06": -57.7, "methods_agree_on_the_sign": "yes"}}, "each_phase_in_r²SCAN+rVV10": {"rutile": {"space_group": "P1", "a_b_c_A": [4.663, 4.694, 3.044], "volume_per_formula_unit_A3": 33.29, "mean_bond_A_and_coordination": {"Ti": [1.944, 5.4], "Ta": [1.979, 5.8], "Ba": [2.438, 6.2]}, "framework's_bonds": {"ideal": 96, "lost": 1, "new": 1}, "largest_shift_from_an_ideal_site_A": 0.61, "HSE06_gap_eV": 3.58}, "anatase": {"space_group": "P1", "a_b_c_A": [3.804, 3.786, 10.204], "volume_per_formula_unit_A3": 36.72, "mean_bond_A_and_coordination": {"Ti": [1.931, 5.5], "Ta": [1.976, 5.8], "Ba": [2.521, 5.9]}, "framework's_bonds": {"ideal": 96, "lost": 2, "new": 0}, "largest_shift_from_an_ideal_site_A": 0.9, "HSE06_gap_eV": 3.27}, "α-PbO₂-type": {"space_group": "C2", "a_b_c_A": [4.611, 5.53, 5.008], "volume_per_formula_unit_A3": 31.9, "mean_bond_A_and_coordination": {"Ba": [2.511, 7.2], "Ti": [1.94, 5.4], "Ta": [2.025, 6.1]}, "framework's_bonds": {"ideal": 96, "lost": 0, "new": 4}, "largest_shift_from_an_ideal_site_A": 0.86, "HSE06_gap_eV": 4.0}}, "notes_on_the_results": {"doubts": ["The rutile cell is partly rebuilt, since its framework has 1 bond that the ideal phase lacks.", "The α-PbO₂-type cell is partly rebuilt, since its framework has 4 bonds that the ideal phase lacks."]}, "run_times": ["a search with the learned potential PET-MAD, 3 runs (48 atoms): 249 to 348 s each on 16 vCPUs (AMD EPYC).", "a search with the learned potential PET-MAD, 3 runs (48 atoms): 306 to 662 s each on 32 vCPUs (AMD EPYC).", "PBEsol permittivity and Born charges by perturbation theory in Quantum ESPRESSO (48 atoms): 5,535 s on 32 vCPUs (Intel Xeon).", "PBEsol forces on displaced atoms in Quantum ESPRESSO, 3 runs (48 atoms): 1,065 to 1,821 s each on 32 vCPUs (AMD EPYC, Intel Xeon)."]}